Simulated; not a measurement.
{"formula": "HgCdF5", "space_group": "C2/c", "property": "relaxed structure and formation energy", "method": {"name": "r²SCAN", "program": "dft", "known_error": "On oxides and halides in our tests, it missed measured formation enthalpies by 0.07 eV per atom and volumes by 1% on average. Its competing phases and elements may have used any of our builds. Put on one zero, their energies agreed within 0.13 meV per atom in nine of ten, but about one magnetic run in fifty ended in another state."}, "notes": ["A learned potential took the relaxation's first steps, and DFT finished it. No distortion of lower symmetry was looked for, except any that an order of spins or orbitals brings, so the crystal may be unstable against one.", "The values with spin–orbit coupling rest on a further run, with no atom moved and the spins started along c. All the others leave it out.", "The hull is built from a list of measured and predicted phases of these elements, in the same method. Most of those were relaxed by a learned potential and then loosely by DFT, which in a few left the potential's cell as it was.", "A label such as F1 counts that element's sites, in the structure's order.", "The formation energy is relative to solid Hg, hcp Cd and F₂ molecules.", "Our list of phases has no other structure of this formula, so none was compared.", "Its gap is called direct or indirect in the zone of the magnetic cell, which is twice as large as the crystal's primitive cell and folds its bands.", "r²SCAN can choose the wrong magnetic order, or give one to a crystal that really has none."], "caution": "Some of these results are doubtful; see the notes after them.", "values": {"formation_energy_eV_per_atom": -1.712, "energy_above_hull_meV_per_atom": 84, "cohesive_energy_eV_per_atom": 2.56, "band_gap_eV": 0.17, "gap_is_direct": false, "least_direct_gap_eV": 0.4, "density_g_per_cm3": 5.76, "volume_Å3_per_atom": 16.8, "magnetic_order": "antiferromagnetic", "kind_of_order_is_decided_in_this_method": true, "net_moment_μB_per_formula_unit": 0.0, "formation_energy_with_spin_orbit_eV_per_atom": -1.717, "band_gap_with_spin_orbit_eV": 0.19, "dimensions_of_bonding": 3, "is_polar": false, "nearest_neighbours_Å": {"Hg–F": 2.05, "Cd–F": 2.15}, "neighbours": {"Hg": "6 F (2 at 2.05, 2 at 2.15 and 2 at 2.31 Å) [HgF₆ octahedron, uneven bonds, angles 75 to 105°]", "Cd": "7 F (5 at 2.15 to 2.21 and 2 at 2.71 Å) [distorted CdF₇ pentagonal bipyramid]", "F1": "1 Cd at 2.15 Å and 2 Hg at 2.31 Å", "F2": "1 Hg at 2.15 Å and 2 Cd at 2.21 and 2.71 Å", "F3": "1 Hg at 2.05 Å and 1 Cd at 2.17 Å (Hg–F–Cd 174°)"}, "shortest_distances_of_other_pairs_Å": {"Hg–Cd": 3.79}, "lowest_mixture_of_other_formulas": [{"formula": "CdF2", "space_group": "Fm-3m", "share_of_atoms": 0.429, "formation_energy_eV_per_atom": -2.495, "structure_is_from": "the Materials Project"}, {"formula": "HgF4", "space_group": "P2_1/c", "share_of_atoms": 0.357, "formation_energy_eV_per_atom": -1.067, "structure_is_from": "our own calculations"}, {"formula": "HgF2", "space_group": "Fm-3m", "share_of_atoms": 0.214, "formation_energy_eV_per_atom": -1.614, "structure_is_from": "the Materials Project"}], "energy_above_that_mixture_meV_per_atom": 84}, "structure": {"cell": {"a": 9.396, "b": 6.748, "c": 8.28, "beta": 116.35}, "sites": [["Hg", "4a", 0, 0, 0], ["Cd", "4e", 0, 0.4701, 0.25], ["F", "4e", 0, 0.1518, 0.25], ["F", "8f", 0.013, 0.3127, 0.9563], ["F", "8f", 0.2431, 0.0208, 0.6327]], "relaxed_in": "r²SCAN", "before_relaxation": {"source": "a calculated one from the Alexandria database", "space_group": "C2/c", "cell": {"a": 9.504, "b": 6.88, "c": 8.384, "beta": 115.88}, "sites": [["Hg", "4a", 0, 0, 0], ["Cd", "4e", 0, 0.4696, 0.25], ["F", "4e", 0, 0.1487, 0.25], ["F", "8f", 0.0122, 0.3146, 0.9559], ["F", "8f", 0.2464, 0.0226, 0.6339]]}}, "notes_on_the_results": {"notes": ["Through its 6 F, Hg shares edges with 2 Cd, and corners with 2 Hg (Hg–F–Hg 127°) and 4 Cd. Through its 7 F, Cd shares edges with 2 Hg and 2 Cd, and corners with 4 Hg.", "Spin–orbit coupling changes the gap by at most a third, and on average narrows the direct gaps by under a third of the least one, so the bands are taken not to be inverted by it. Its band edges weren't searched for again with spin–orbit coupling, so its gap with that may be too wide.", "In r²SCAN, a gap as narrow as this crystal's is often half the real one, or less."]}, "run_times": {"relaxation_and_ground_state": ["The learned potential PET-MAD, first guess at the structure, which DFT may not use (14 atoms): 9 s on 4 vCPUs (AMD EPYC).", "r²SCAN single point, 4 runs (14 atoms): from 9 s (75 k-points, light settings) to 28 s (48 k-points, spin-polarised) on 4 vCPUs (Intel Xeon), summing to 72 s.", "r²SCAN single point, 13 runs (spin-polarised): from 7 s (14 atoms, 90 k-points, light settings) to 60 s (28 atoms, 240 k-points) on 16 vCPUs (Intel Xeon), summing to 4.7 min.", "r²SCAN relaxation, 5 runs (spin-polarised): from 32 s (14 atoms, 180 k-points, 6 steps) to 1.9 min (28 atoms, 240 k-points, 2 steps) on 16 vCPUs (Intel Xeon), summing to 5.1 min.", "r²SCAN single point with band energies, 3 runs (28 atoms, spin-polarised): from 44 s (30 k-points, bands at 13 k-points) to 4.3 min (240 k-points, bands at 103 k-points) on 16 vCPUs (Intel Xeon), summing to 7.2 min.", "r²SCAN+SOC single point with band energies (28 atoms, 30 k-points, bands at 13 k-points): 80 s on 16 vCPUs (Intel Xeon).", "Together these used 5.0 vCPU-hours."]}}